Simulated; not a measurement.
{"formula": "K2LiInP2", "space_group": "Ibam", "property": "relaxed structure and formation energy", "method": {"name": "r²SCAN+rVV10", "program": "dft"}, "notes": ["A learned potential took the relaxation's first steps, and DFT finished it. No distortion of lower symmetry was looked for, except any that an order of spins or orbitals brings, so the crystal may be unstable against one.", "The hull is built from a list of measured and predicted phases of these elements, in the same method. Most of those were relaxed by a learned potential and then loosely by DFT, which in a few left the potential's cell as it was.", "The formation energy is relative to bcc K, bcc Li, fcc In and black P (measured enthalpies usually start from red P or else from white P, which lies higher).", "The gap in r²SCAN+rVV10 is typically 20 to 30% too narrow, by our tests."], "values": {"formation_energy_eV_per_atom": -0.648, "energy_above_hull_meV_per_atom": 19, "cohesive_energy_eV_per_atom": 2.85, "band_gap_eV": 1.75, "gap_is_direct": false, "least_direct_gap_eV": 1.79, "density_g_per_cm3": 2.93, "volume_Å3_per_atom": 24.76, "magnetic_order": "none", "dimensions_of_bonding": 3, "is_polar": false, "nearest_neighbours_Å": {"In–P": 2.62, "Li–P": 2.69, "K–P": 3.3}, "neighbours": {"K": "5 P at 3.30 to 3.41 Å and 2 Li at 3.40 Å [1 more P at 4.06 Å]", "Li": "4 P at 2.69 Å and 2 In at 3.12 Å [LiP₄ tetrahedron, angles 106 to 115°]", "In": "4 P at 2.62 Å, 2 Li at 3.12 Å and 2 In at 3.19 Å [InP₄ tetrahedron, angles 105 to 113°]", "P": "2 In at 2.62 Å, 2 Li at 2.69 Å and 5 K at 3.30 to 3.41 Å"}, "shortest_distances_of_other_pairs_Å": {"Li–Li": 3.19, "K–In": 3.49, "K–K": 3.83}, "lowest_mixture_of_other_formulas": [{"formula": "KInP", "space_group": "C2/m", "share_of_atoms": 0.333, "formation_energy_eV_per_atom": -0.52, "structure_is_from": "Alexandria"}, {"formula": "K3InP2", "space_group": "Ibam", "share_of_atoms": 0.333, "formation_energy_eV_per_atom": -0.53, "structure_is_from": "the Materials Project"}, {"formula": "Li3P", "space_group": "P6_3/mmc", "share_of_atoms": 0.222, "formation_energy_eV_per_atom": -0.792, "structure_is_from": "the Materials Project"}, {"formula": "KP", "space_group": "P2_12_12_1", "share_of_atoms": 0.111, "formation_energy_eV_per_atom": -0.561, "structure_is_from": "the Materials Project"}], "energy_above_that_mixture_meV_per_atom": -59}, "structure": {"cell": {"a": 6.238, "b": 14.913, "c": 6.389}, "sites": [["K", "8j", 0.2331, 0.1757, 0], ["Li", "4a", 0, 0, 0.25], ["In", "4b", 0.5, 0, 0.25], ["P", "8j", 0.2397, 0.4035, 0]], "relaxed_in": "r²SCAN+rVV10", "before_relaxation": {"source": "a calculated one, made by putting other elements into a structure from the Materials Project or the Crystallography Open Database and relaxing it with the learned potential PET-OMat", "space_group": "Ibam", "cell": {"a": 6.293, "b": 15.055, "c": 6.507}, "sites": [["K", "8j", 0.232, 0.1749, 0], ["Li", "4a", 0, 0, 0.25], ["In", "4b", 0.5, 0, 0.25], ["P", "8j", 0.2389, 0.4041, 0]]}}, "notes_on_the_results": {"notes": ["Through its 4 P, Li shares edges with 2 Li and 2 In, and corners with 4 In. Through its 4 P, In shares edges with 2 Li and 2 In, and corners with 4 Li. That count leaves out K.", "The crystal lies 19 meV per atom above another structure of this formula, one built by analogy with a form of K₂LiInAs₂, in space group Cmce. That structure has a formation energy of −0.667 eV per atom and 24.5 Å³ per atom, and is listed with 24 atoms in its primitive cell. On its own mesh of k-points, that structure's gap is 1.6 eV in r²SCAN+rVV10.", "The relaxed crystal is itself among the listed phases, one from Alexandria.", "No moments survive from a start with parallel spins.", "The band gap is indirect, from the zone-boundary point k = (0, 1, 0) to Γ. The least direct gap lies at Γ. Here k is in the reciprocal axes of the conventional cell."], "on_the_method": {"known_error": "On compounds with a large volume per atom in our tests, it missed measured formation enthalpies by 0.06 eV per atom and volumes by 1.7% on average. Its competing phases and elements may have used any of our builds. Put on one zero, their energies agreed within 0.13 meV per atom in nine of ten, but about one magnetic run in fifty ended in another state."}}, "run_times": {"relaxation_and_ground_state": ["The learned potential PET-MAD, first guess at the structure, which DFT may not use (12 atoms): 13 s on 4 vCPUs (AMD EPYC).", "r²SCAN+rVV10 single point, 2 runs (12 atoms): 7 s (32 k-points, spin-polarised) and 9 s (147 k-points) on 4 vCPUs (AMD EPYC).", "r²SCAN+rVV10 relaxation (12 atoms, 32 k-points, 5 steps): 12 s on 4 vCPUs (Intel Xeon).", "r²SCAN+rVV10 single point with band energies (12 atoms, 32 k-points, bands at 61 k-points): 9 s on 16 vCPUs (AMD EPYC).", "r²SCAN+rVV10 single point with band energies, 2 runs (12 atoms, 32 k-points): 9 s (bands at 28 k-points) and 9 s (bands at 15 k-points) on 4 vCPUs.", "Together these used 6.3 vCPU-minutes."]}}